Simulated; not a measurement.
{"formula": "Cs3RbCr2Br9", "space_group": "P-3m1", "property": "effective masses", "method": {"name": "r²SCAN+U+rVV10 without spin–orbit coupling or phonons, as the bare bands' conductivity masses, averaged over each edge's carriers at 300 K", "program": "The DFT code and BoltzTraP2 26.3.1", "known_error": "We have no test on magnets, whose masses depend strongly on the functional and the U."}, "notes": ["A carrier's mass is the harmonic mean over directions.", "The distance to the next band is the least at one k-point, among the states within 0.1 eV of the edge.", "The masses are averaged over magnetic domains.", "A density-of-states mass is that of one band with both spins which would hold as many carriers.", "The moments are held in their order, which a real crystal may have lost at 300 K. Another order, even of nearly the same energy, can halve or double a heavy mass.", "These masses can depend strongly on the U, and with the same U two codes differed by a quarter in one of our tests. Real carriers in such a crystal may hop as small polarons, which are left out.", "The remaining notes are on the crystal's structure and ground state.", "In our tests on five chlorides and bromides, the gap in r²SCAN with a U was up to 1.5 eV too narrow.", "r²SCAN+U+rVV10 can choose the wrong magnetic order, or give one to a crystal that really has none."], "caution": "Some of these results are doubtful; see the notes after them.", "values": {"electron_mass_mₑ": 1.1, "electron_masses_by_direction_mₑ": {"in the ab plane": 0.92, "along c": 1.5}, "electron_density_of_states_mass_mₑ": 1.3, "effective_density_of_conduction_states_at_300_K_per_cm3": 3.9e+19, "conduction_bottom_at": "L", "distance_to_the_next_conduction_band_of_its_spin_eV": 0.06, "distance_to_the_conduction_bottom_of_the_other_spin_eV": 2.31, "hole_mass_mₑ": 1.5, "hole_masses_by_direction_mₑ": {"in the ab plane": 1.4, "along c": 1.9}, "hole_density_of_states_mass_mₑ": 2.1, "effective_density_of_valence_states_at_300_K_per_cm3": 7.7e+19, "valence_top_at": "L", "distance_to_the_next_valence_band_of_its_spin_eV": 1.29, "distance_to_the_valence_top_of_the_other_spin_eV": 1.35}, "structure": {"cell": {"a": 7.623, "c": 10.318}, "sites": [["Cs", "1a", 0, 0, 0], ["Cs", "2d", "1/3", "2/3", 0.2983], ["Rb", "1b", 0, 0, 0.5], ["Cr", "2d", "1/3", "2/3", 0.8509], ["Br", "3e", 0.5, 0, 0], ["Br", "6i", 0.1759, 0.8241, 0.7135]], "relaxed_in": "r²SCAN+U+rVV10 (U = 1 eV on Cr)", "starting_structure": "a calculated one from the Alexandria database"}, "ground_state": {"method": "r²SCAN+U+rVV10", "program": "dft", "energy_above_hull_meV_per_atom": 59, "magnetic_order": "ferromagnetic", "kind_of_order_is_decided_in_this_method": false}, "notes_on_the_results": {"notes": ["The gap of these bands, 0.25 eV, is well under HSE06's, 0.45, but HSE06 can overstate the gaps of such compounds, so either may be the nearer.", "The real crystal may be a metal, without these band edges.", "The remaining notes are on the crystal's structure and ground state.", "The magnetic order is undecided, since an order that lay near or below parallel spins in rougher runs has no final run on this structure.", "A distortion to a lower symmetry strains the crystal by up to 1.2% and shifts atoms by up to 0.04 Å, which is averaged out in the structure that is given."]}, "run_times": {"this_property": ["r²SCAN+U+rVV10 single point with band energies, 5 runs (15 atoms, 80 k-points, spin-polarised): from 37 s (bands at 62 k-points) to 2.1 min (bands at 320 k-points) on 16 vCPUs (Intel Xeon), summing to 6.9 min.", "BoltzTraP2, band interpolation and Boltzmann transport (15 atoms, 3 bands, 568 irreducible k-points): 4 s on 4 vCPUs (AMD EPYC).", "Together these used 1.8 vCPU-hours."]}}